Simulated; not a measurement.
{"step": "TiF4* + AlH3* → AlH3F* + TiF3*", "face": "γ-TiAl(110)", "about": "Part of a network of reactions for the thermal atomic layer deposition of TiAl on itself. The slab was cut from the crystal at rev-vdW-DF2's lattice (a = 2.808, c = 4.064 Å), and is 8.4 Å thick, with its lowest 57% of atoms held and Al outermost. Its indices are those of the usual four-atom cell, whose a is √2 times that one. In rev-vdW-DF2 it had the lowest surface energy, by only 1 to 3%, of 8 endings of 5 low-index faces that aren't polar, each in its smallest cell, at chemical potentials midway between those of the film's equilibria with its two neighbouring solids. In rev-vdW-DF2's tests of this slab with Cl, CO and an adatom, a finer k-mesh than the energies' moved an energy of adsorption by up to 0.02 eV (1.3%), a wider cell (where the site was the same) by 0.02 eV (1.4%), and more held layers by 0.09 eV (6.0%), where the percentages are of those energies' mean size. The film is taken to be this form of the crystal, though it may grow in another, or be amorphous. The clean slab has no moment in rev-vdW-DF2, but r²SCAN+rVV10 has a magnetic state that is 5 meV an atom lower, which isn't used.", "method": "Plane-wave PAW DFT in our DFT code. rev-vdW-DF2 made the structures and vibrations, from starts that learned potentials proposed, and r²SCAN+rVV10, optB88-vdW and RPBE are single points on those structures. optB88-vdW is close kin to rev-vdW-DF2, so their agreement shows little, and RPBE has no dispersion, so it binds large fragments too weakly. A star marks what is adsorbed. Each fragment is alone in its cell on a clean face, where a film that grows is crowded and rough. Energies are electronic, with no zero-point energy unless they say so. The slab is Al48Ti36, with its lowest 48 atoms held, in a cell of 1.37 nm² by 25 Å, with a dipole correction. Its k-mesh is 2×2 shifted for structures and 3×3 for energies, which are extrapolated from a Gaussian smearing of 0.2 eV. Each energy had a search for lower electronic states. rev-vdW-DF2's also tested for a magnet, and the other methods have spin only where it found one. Wavenumbers are with the slab held still, so by the reduced mass the stretch of a bond to one of its atoms is too low, by up to about half where that atom is much the lighter. Reactants and products are each at their lowest found, and apart, from runs that aren't among those timed here. For a metal complex that any cycle doses, a whole silane, H2, O2, O3 and N2O, that is only among the forms in which it lands from the gas. Atoms count as bonded within 1.22 times the sum of their covalent radii plus 0.1 Å, and hollows of different stacking aren't told apart.", "search": "The learned potential PET-MAD began 18 scans and 40 guesses with the bonds half made, and refined the lowest, which it also tried at 24 other places. Another learned potential climbed from 32 copies of the lowest tops. DFT tried 2 of the lowest paths, and a lower one may exist. Moves between sites and conformers are taken to be faster than the step. One calculator jumped between all these structures, which is the likely cause of any warning on its trajectory's energy.", "known_errors": ["Against 15 barriers of small molecules on Ru, Rh, Ir and NiAl, derived from measurements (three are those of functionals that match molecular beams, one of them RPBE), the mean absolute error was 0.41 eV (46% of the mean size) in rev-vdW-DF2, 0.50 (55%) in r²SCAN+rVV10, 0.35 (39%) in optB88-vdW and 0.16 (18%) in RPBE. On average rev-vdW-DF2 put the 7 from the gas 0.56 eV (77%) too low, the 5 splittings on the surface 0.29 eV (31%) too low and the 3 recombinations 0.28 eV (22%) too high. In rev-vdW-DF2, 29 differences between them of over 0.2 eV (0.87 on average) were 58% off, and 86% had the right sign. So rev-vdW-DF2 missed our pass mark (0.2 eV and 25%, with differences under 50% off and 85% right in sign). RPBE met it. Trends between faces are barely tested. No measured case had a halogen, a precursor or a large ligand, or was on Mo or a silicide.", "In all 26 whole reactions that were checked against tabulated enthalpies (of metal halides, carbonyls and RuO₄), all four methods put the way from the gaseous precursor to the film too far uphill, by a mean 1.6 to 1.9 eV a molecule (47% to 57% of the mean size). Their spread doesn't show this error, and how it's shared among the steps is unknown.", "A random 162 steps were searched again on PET-MAD alone, about three times as hard and from another seed. In rev-vdW-DF2 its top was over 0.1 eV lower (about 14% of a typical barrier) in 24, and that much higher in 11. Only 10 of the lower ones were converged saddles that lead to the products, and those were at most 0.5 eV lower.", "As a test of the program alone, VASP made r²SCAN+rVV10 single points on the same structures for 1099 steps of smaller fragments without spin. Its barriers differed from our DFT code's by a mean 0.004 eV (0.6% of their mean size), and by at most 0.03."], "outcome": "The top is a saddle that was converged on DFT's forces, with a negative curvature along its mode. DFT relaxations from its two sides gave the structures before and after it. Those could stop at 0.05 eV/Å, so either may be a shelf and no true minimum.", "top_above_the_reactants_eV": {"rev-vdW-DF2": 0.58, "r²SCAN+rVV10": 0.61, "optB88-vdW": 0.64, "RPBE": 0.64, "range": "0.06 eV, 10% of their mean size (0.06 eV without RPBE)"}, "reaction_energy_eV": {"rev-vdW-DF2": 0.13, "r²SCAN+rVV10": 0.19, "optB88-vdW": 0.11, "RPBE": 0.06, "range": "0.13 eV, 106% of their mean size (0.08 eV without RPBE)", "signs": "agree"}, "rates": {"about": "By transition-state theory, at kT/h over the highest in free energy of the top and the two sides, with no tunnelling, diffusion or count of equivalent paths. Where two fragments meet, a constant is per site, and is to be multiplied by both coverages. The adsorbate's atoms vibrate harmonically on a rigid slab, with imaginary modes and those under 50 cm⁻¹ raised to that, which understates the entropy of what is loosely bound.", "°C": [200, 300, 400], "forward": {"rev-vdW-DF2_zero_point_change_to_the_top_eV": -0.05, "rev-vdW-DF2_prefactor_over_the_top_at_300_°C_per_s": "9.0e+12", "log10_rate_constant_per_s": {"rev-vdW-DF2": [7.3, 8.3, 9.0], "r²SCAN+rVV10": [6.9, 8.0, 8.8], "optB88-vdW": [6.7, 7.8, 8.6], "RPBE": [6.6, 7.8, 8.6], "range": [0.7, 0.5, 0.4], "range_without_RPBE": [0.6, 0.5, 0.4]}}, "backward": {"rev-vdW-DF2_zero_point_change_to_the_top_eV": -0.07, "rev-vdW-DF2_prefactor_over_the_top_at_300_°C_per_s": "3.9e+12", "log10_rate_constant_per_s": {"rev-vdW-DF2": [8.5, 9.3, 9.8], "r²SCAN+rVV10": [8.8, 9.5, 10.0], "optB88-vdW": [7.7, 8.6, 9.2], "RPBE": [7.1, 8.1, 8.8], "range": [1.7, 1.4, 1.2], "range_without_RPBE": [1.1, 0.9, 0.8]}}}, "in_rev-vdW-DF2": {"apart": {"TiF4*": "Ti to 4 Al and 1 Ti; F to 1 Al (×4)", "AlH3*": "Al to 2 Al and 2 Ti; H to 1 Al; H to 1 Al and 1 Ti", "AlH3F*": "Al to 4 Al and 1 Ti; F to 1 Al; H to 1 Al; H to 2 Ti", "TiF3*": "Ti to 4 Al and 1 Ti; F to 1 Al (×3)"}, "along_the_path": {"before": {"eV_against_the_top_on_the_structures_mesh": -0.6, "parting_Ti1–F3_Å": 2.01, "forming_F3–Al6_Å": 2.92, "bonded": "Ti to 4 Al and 1 Ti; F to 1 Al (×4); Al to 2 Al and 2 Ti; H to 1 Ti; H to 1 Al and 1 Ti"}, "top": {"eV_against_the_top_on_the_structures_mesh": 0.0, "parting_Ti1–F3_Å": 3.22, "forming_F3–Al6_Å": 1.77, "bonded": "Ti to 4 Al and 1 Ti; F to 1 Al (×4); Al to 2 Al and 2 Ti; H to 1 Ti (×2)"}, "after": {"eV_against_the_top_on_the_structures_mesh": -0.25, "parting_Ti1–F3_Å": 4.27, "forming_F3–Al6_Å": 1.68, "bonded": "Ti to 4 Al and 1 Ti; F to 1 Al (×3); Al to 2 Al and 2 Ti; H to 1 Al; H to 1 Al and 1 Ti; H to 1 Ti"}}, "at_the_top": {"bonds_to_the_slab_Å": {"Ti1–Ti(s)": [2.6], "Ti1–Al(s)": [2.75, 2.82, 2.83, 2.96], "F2–Al(s)": [1.87], "F3–Al(s)": [2.19], "F4–Al(s)": [1.89], "F5–Al(s)": [1.89], "Al6–Al(s)": [2.56, 2.61], "Al6–Ti(s)": [2.71, 2.71], "H8–Ti(s)": [1.86], "H9–Ti(s)": [1.85]}, "own_bonds_Å": {"Ti1–F2": 1.98, "Ti1–F4": 1.99, "Ti1–F5": 1.97, "F3–Al6": 1.77, "Al6–H7": 1.66, "Al6–H8": 1.9, "Al6–H9": 1.86}, "bader_charge_e": -3.02, "bader_charges_e": {"Ti1": 1.13, "F2": -0.84, "F3": -0.94, "F4": -0.85, "F5": -0.84, "Al6": 1.58, "H7": -0.78, "H8": -0.74, "H9": -0.73}, "work_function_eV": {"clean": 4.29, "with_it": 4.38}, "d_band_centre_of_the_bonded_atoms_when_clean_eV": 1.13, "largest_move_of_a_slab_atom_Å": 0.37, "wavenumbers_cm-1": "143i 117 126 135 143 158 177 195 197 206 261 281 294 318 354 406 428 436 479 484 583 603 742 872 1277 1326 1594", "structure_Å": "Ti1 0.00 0.00 1.40; F2 -1.44 1.26 1.88; F3 2.69 -1.65 2.02; F4 -1.31 -1.40 1.90; F5 1.62 1.02 1.89; Al6 4.27 -1.59 1.21; H7 5.67 -1.58 2.10; H8 4.63 -3.36 0.63; H9 3.94 0.16 0.69; Ti(s) 0.06 -0.13 -1.20; Al(s) -1.96 -1.59 0.14; Al(s) 1.98 -1.66 -0.04; Al(s) -2.00 1.38 0.10; Al(s) 2.18 1.27 0.10; Ti(s) 4.27 -2.92 -1.15; Ti(s) 4.26 -0.18 -1.10; Al(s) 6.58 -1.47 0.12"}}, "doubts": ["Some of these results are doubtful; see the notes after them."], "notes_on_the_results": {"doubts": ["AlH3F* is 0.24 eV higher in rev-vdW-DF2 in the lowest pose found with no bond past the usual limit.", "TiF3* has a moment, but r²SCAN+rVV10 would make the whole slab a magnet. So that method ran without spin, and its energy includes rev-vdW-DF2's change with spin, of -0.01 eV.", "TiF3* has a moment in RPBE that differs from rev-vdW-DF2's by over 2 μB, so that energy may include the slab's own magnetism."]}, "run_times": ["a search for a fragment's poses with the learned potential PET-MAD (89 atoms): 943 s on 16 vCPUs (AMD EPYC).", "a search for a step's saddles with the learned potential PET-MAD (93 atoms): 3,076 s on 16 vCPUs (Intel Xeon).", "rev-vdW-DF2 search for a saddle and its ends in our DFT code, with the learned potential PET-MAD choosing the steps (93 atoms): 555 s on 16 vCPUs (AMD EPYC).", "rev-vdW-DF2 relaxation of a slab in our DFT code (84 atoms): 24 s on 16 vCPUs (AMD EPYC).", "rev-vdW-DF2 single point on a slab in our DFT code, with a search for lower electronic states, 3 runs (84 to 93 atoms): 22 to 389 s each on 16 vCPUs (AMD EPYC).", "r²SCAN+rVV10 single point on a slab in our DFT code, with a search for lower electronic states, 2 runs (84 to 93 atoms): 85 to 140 s each on 16 vCPUs (AMD EPYC).", "optB88-vdW single point on a slab in our DFT code, with a search for lower electronic states, 2 runs (84 to 93 atoms): 35 to 51 s each on 16 vCPUs (AMD EPYC).", "RPBE single point on a slab in our DFT code, with a search for lower electronic states, 2 runs (84 to 93 atoms): 26 to 35 s each on 16 vCPUs (AMD EPYC).", "searches for saddles and their ends with a learned potential, and not DFT (93 atoms): 8 s on one shared H100.", "rev-vdW-DF2 force constants of an adsorbate by finite differences in our DFT code, 2 runs (93 atoms): 341 to 430 s each on 16 vCPUs (AMD EPYC, Intel Xeon)."]}